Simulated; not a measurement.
{"formula": "SrZnGe3", "space_group": "I4mm", "property": "relaxed structure and formation energy", "method": {"name": "r²SCAN", "program": "dft", "known_error": "On alloys and other crystals with few anions or none in our tests, it missed measured formation enthalpies by 0.05 eV per atom and volumes by 1.5% on average. Its competing phases and elements may have used any of our builds. Put on one zero, their energies agreed within 0.13 meV per atom in nine of ten, but about one magnetic run in fifty ended in another state."}, "notes": ["A learned potential took the relaxation's first steps, and DFT finished it. No distortion of lower symmetry was looked for, except any that an order of spins or orbitals brings, so the crystal may be unstable against one.", "The hull is built from a list of measured and predicted phases of these elements, in the same method. Most of those were relaxed by a learned potential and then loosely by DFT, which in a few left the potential's cell as it was.", "The states at the Fermi level are averaged over about 0.1 eV.", "A label such as Ge1 counts that element's sites, in the structure's order.", "The formation energy is relative to fcc Sr (ferromagnetic in r²SCAN, unlike the real metal; the moments lower that metal by about 8 meV per Sr atom), hcp Zn and diamond Ge.", "Our list of phases has no other structure of this formula, so none was compared."], "values": {"formation_energy_eV_per_atom": -0.29, "energy_above_hull_meV_per_atom": 92, "cohesive_energy_eV_per_atom": 3.27, "band_gap_eV": 0.0, "states_at_fermi_level_per_eV_per_atom": 0.31, "unenhanced_sommerfeld_coefficient_mJ_per_K2_per_mol_of_atoms": 0.72, "density_g_per_cm3": 5.75, "volume_Å3_per_atom": 21.43, "magnetic_order": "none", "dimensions_of_bonding": 3, "is_polar": true, "nearest_neighbours_Å": {"Zn–Ge": 2.51, "Sr–Ge": 3.38}, "neighbours": {"Sr": "13 Ge at 3.38 to 3.71 Å and 5 Zn (4 at 3.55 and 1 at 3.60 Å)", "Zn": "5 Ge (1 at 2.51 and 4 at 2.61 Å) and 5 Sr (4 at 3.55 and 1 at 3.60 Å)", "Ge1": "1 Zn at 2.51 Å, 4 Ge at 2.65 Å and 5 Sr (4 at 3.51 and 1 at 3.71 Å)", "Ge2": "2 Zn at 2.61 Å, 2 Ge at 2.65 Å and 4 Sr (2 at 3.38 and 2 at 3.39 Å) [4 more Ge at 3.30 Å]"}, "lowest_mixture_of_other_formulas": [{"formula": "Sr3Zn2Ge4", "space_group": "C2/m", "share_of_atoms": 0.45, "formation_energy_eV_per_atom": -0.615, "structure_is_from": "Alexandria"}, {"formula": "Ge", "share_of_atoms": 0.3}, {"formula": "SrZn2Ge2", "space_group": "I4/mmm", "share_of_atoms": 0.25, "formation_energy_eV_per_atom": -0.42, "structure_is_from": "the Materials Project"}], "energy_above_that_mixture_meV_per_atom": 92}, "structure": {"cell": {"a": 4.673, "c": 9.812}, "sites": [["Sr", "2a", 0, 0, 0], ["Zn", "2a", 0, 0, 0.3666], ["Ge", "2a", 0, 0, 0.622], ["Ge", "4b", 0, 0.5, 0.2492]], "relaxed_in": "r²SCAN", "before_relaxation": {"source": "a calculated one from the Alexandria database", "space_group": "I4mm", "cell": {"a": 4.709, "c": 9.935}, "sites": [["Sr", "2a", 0, 0, 0], ["Zn", "2a", 0, 0, 0.3697], ["Ge", "2a", 0, 0, 0.6244], ["Ge", "4b", 0, 0.5, 0.2495]]}}, "notes_on_the_results": {"notes": ["No moments survive from a start with parallel spins."]}, "run_times": {"relaxation_and_ground_state": ["The learned potential PET-MAD, first guess at the structure, which DFT may not use (5 atoms): 16 s on 4 vCPUs (AMD EPYC).", "r²SCAN single point, 4 runs (5 atoms): from 6 s (288 k-points, light settings) to 13 s (864 k-points) on 4 vCPUs (AMD EPYC), summing to 35 s.", "r²SCAN relaxation (5 atoms, 400 k-points, 5 steps): 14 s on 4 vCPUs (AMD EPYC).", "r²SCAN single point with band energies (5 atoms, 400 k-points, bands at 199 k-points): 23 s on 4 vCPUs (AMD EPYC).", "Together these used 5.9 vCPU-minutes."]}}